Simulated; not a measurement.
{"material": "amorphous B₀.₆P₀.₄O₁.₉ on monolayer WSe₂", "family": "amorphous insulators on monolayer channels", "design": {"channel": "WSe2", "host": "B", "guest": "P", "share": 0.4, "nitrogen": 0}, "what": "one cell of amorphous B₀.₆P₀.₄O₁.₉", "formula": "B24O76P16", "method": "Quenched from the melt with the learned potential PET-MAD, which also gave the vibrations, and relaxed with its cell in r²SCAN (our DFT code). The gap with vibrations is from one snapshot, so its difference from the gap at rest is noisy. A gap is at Γ. It passes over one filled level for every 20 anions, and up to as many empty ones that are spread over fewer than ten atoms. The optical permittivity is from r²SCAN in VASP.", "check_against_measurements": {"summary": "This method failed its check, against 20 barriers for holes by photoemission on MoS₂ and WS₂ of one or more layers. A change of insulator was 1.31 eV off (root mean square), where 0.5 was allowed and predicting no change gives 1.28. The values were 1.0 eV off, and the worst, one each of TiO₂ and ZnO, 2.5 eV. Three changes of channel on silica were 0.95 eV off, against 0.57. Six conduction edges by internal photoemission were from 0.4 eV too low to 1.4 eV too high. These figures are from before hydrogen was tethered to the anions in the melt. The channel's gap, which the barrier for electrons subtracts, is unchecked, as are the density, the permittivity and the bonds.", "properties": {}}, "caveats": ["By our own rule, a cell is partly crystallised if its cations' strongest Bragg peak is over half a perfect crystal's. Glassy ones have 0.15 to 0.4 of it, and some lie between.", "The hybrid's gaps of these glasses can miss those of real films by about 2 eV either way. Silica's is 9.9 eV against a measured 8.9 (Afanas'ev and Stesmans, 2000)."], "quench_ps": 13.8, "partly_crystallised": false, "density_g_cm3": 1.887, "optical_permittivity_zz": 2.051, "gap_ev": {"r2scan": 6.189, "hse06": 7.319, "dielectric_dependent_pbe0": 10.552, "dielectric_dependent_pbe0_with_vibrations": 9.721}, "cations": {"B": {"anions_around": 3.208, "median_bond_angstrom": 1.375}, "P": {"anions_around": 3.938, "median_bond_angstrom": 1.551}}, "largest_force_left_ev_angstrom": 2.193, "structure_from_learned_potential": {"lattice_angstrom": [[12.481, 0.0, 0.0], [0.0, 12.481, 0.0], [0.0, 0.0, 12.481]], "sites_fractional": [["O", 0.394, 0.3094, 0.3958], ["O", 0.1113, 0.0186, 0.4831], ["O", 0.9169, 0.2392, 0.8613], ["O", 0.3551, 0.4028, 0.2357], ["O", 0.96, 0.107, 0.2214], ["O", 0.3825, 0.1681, 0.7369], ["O", 0.0561, 0.2871, 0.5424], ["P", 0.8535, 0.6492, 0.688], ["O", 0.8776, 0.6305, 0.2452], ["O", 0.2378, 0.3725, 0.547], ["O", 0.3226, 0.5248, 0.6283], ["O", 0.9649, 0.6141, 0.7451], ["O", 0.6008, 0.3801, 0.9421], ["O", 0.0901, 0.2502, 0.7822], ["B", 0.5364, 0.2972, 0.9177], ["O", 0.6565, 0.0826, 0.8055], ["P", 0.6586, 0.1212, 0.9153], ["B", 0.3846, 0.1102, 0.2521], ["O", 0.3211, 0.6823, 0.7634], ["O", 0.7095, 0.4444, 0.5315], ["O", 0.0995, 0.9764, 0.873], ["P", 0.3564, 0.6313, 0.8793], ["P", 0.2803, 0.652, 0.0867], ["B", 0.4905, 0.6931, 0.0251], ["P", 0.2499, 0.4228, 0.1669], ["O", 0.3866, 0.2172, 0.229], ["B", 0.3827, 0.3082, 0.2876], ["O", 0.0249, 0.0302, 0.0606], ["O", 0.2575, 0.2527, 0.8757], ["B", 0.9616, 0.7571, 0.534], ["B", 0.2326, 0.0504, 0.1386], ["B", 0.043, 0.0706, 0.1617], ["O", 0.7265, 0.3506, 0.2125], ["O", 0.4384, 0.069, 0.3382], ["O", 0.7219, 0.2973, 0.4114], ["O", 0.5596, 0.1929, 0.9481], ["B", 0.3307, 0.4026, 0.6193], ["O", 0.79, 0.042, 0.1532], ["O", 0.6541, 0.0345, 0.0093], ["O", 0.28, 0.5218, 0.0978], ["P", 0.3529, 0.266, 0.7936], ["O", 0.5487, 0.7878, 0.0525], ["B", 0.116, 0.4184, 0.3346], ["O", 0.4463, 0.7065, 0.9133], ["O", 0.2484, 0.6997, 0.5837], ["B", 0.1519, 0.2244, 0.8677], ["O", 0.398, 0.6831, 0.1018], ["O", 0.3696, 0.5162, 0.8689], ["O", 0.559, 0.3867, 0.4334], ["P", 0.1674, 0.2904, 0.4941], ["B", 0.9807, 0.2705, 0.7787], ["B", 0.7024, 0.4191, 0.9584], ["B", 0.6595, 0.5978, 0.0355], ["O", 0.2086, 0.3306, 0.1088], ["O", 0.9347, 0.3104, 0.6881], ["O", 0.1707, 0.8268, 0.4672], ["O", 0.1115, 0.1655, 0.9521], ["P", 0.2622, 0.6174, 0.6748], ["O", 0.5519, 0.5961, 0.0274], ["O", 0.3303, 0.0435, 0.1859], ["B", 0.8518, 0.1057, 0.2157], ["P", 0.0736, 0.9051, 0.4343], ["O", 0.0489, 0.4564, 0.8402], ["O", 0.0311, 0.4619, 0.3842], ["O", 0.2215, 0.0197, 0.0335], ["O", 0.0613, 0.706, 0.5662], ["B", 0.4007, 0.0029, 0.4158], ["B", 0.8222, 0.2677, 0.9043], ["O", 0.8453, 0.5184, 0.4115], ["O", 0.6063, 0.8196, 0.553], ["O", 0.042, 0.4603, 0.633], ["O", 0.1459, 0.0837, 0.1977], ["O", 0.4293, 0.3798, 0.5698], ["P", 0.0469, 0.5191, 0.7421], ["O", 0.77, 0.6648, 0.7668], ["B", 0.8157, 0.4778, 0.5332], ["O", 0.8962, 0.3432, 0.328], ["P", 0.7815, 0.2964, 0.3005], ["O", 0.3131, 0.3602, 0.7223], ["O", 0.711, 0.6896, 0.0719], ["P", 0.1123, 0.0402, 0.9691], ["O", 0.7605, 0.1872, 0.9505], ["O", 0.7363, 0.6839, 0.3868], ["O", 0.7987, 0.1736, 0.2847], ["O", 0.1599, 0.3211, 0.3724], ["O", 0.1557, 0.5882, 0.7295], ["P", 0.8578, 0.6367, 0.3591], ["O", 0.9808, 0.8704, 0.5091], ["O", 0.2596, 0.6617, 0.9594], ["B", 0.9277, 0.4222, 0.4028], ["O", 0.84, 0.5547, 0.608], ["P", 0.7571, 0.9704, 0.0547], ["O", 0.297, 0.0115, 0.4511], ["O", 0.8372, 0.9486, 0.9733], ["O", 0.6515, 0.9572, 0.3977], ["O", 0.4421, 0.3174, 0.8665], ["O", 0.1668, 0.4693, 0.2531], ["B", 0.2086, 0.0672, 0.4742], ["B", 0.6629, 0.3771, 0.461], ["P", 0.5825, 0.8863, 0.4602], ["B", 0.1562, 0.7443, 0.5377], ["O", 0.7214, 0.5118, 0.0102], ["B", 0.4593, 0.36, 0.4685], ["O", 0.7908, 0.3706, 0.9134], ["O", 0.8835, 0.7474, 0.618], ["O", 0.1999, 0.7029, 0.1531], ["O", 0.46, 0.9234, 0.4617], ["O", 0.2172, 0.1775, 0.4946], ["O", 0.9277, 0.7023, 0.4323], ["P", 0.6265, 0.6771, 0.3233], ["B", 0.6533, 0.7824, 0.0751], ["O", 0.7048, 0.8744, 0.1136], ["O", 0.0539, 0.912, 0.3196], ["B", 0.9837, 0.3616, 0.602], ["O", 0.5592, 0.7712, 0.356], ["O", 0.9016, 0.3943, 0.5187]]}, "structure_after_r2scan": {"lattice_angstrom": [[12.794, 0.721, -0.546], [0.721, 11.966, -0.503], [-0.546, -0.503, 11.41]], "sites_fractional": [["O", 0.4564, 0.3749, 0.4015], ["O", 0.0954, 0.0309, 0.4782], ["O", 0.9255, 0.2192, 0.8247], ["O", 0.3218, 0.4279, 0.2619], ["O", 0.9728, 0.1329, 0.2148], ["O", 0.3823, 0.1316, 0.6609], ["O", 0.0545, 0.3155, 0.5275], ["P", 0.847, 0.7089, 0.6973], ["O", 0.8107, 0.6839, 0.2051], ["O", 0.2381, 0.3756, 0.5011], ["O", 0.2958, 0.51, 0.6419], ["O", 0.9611, 0.6616, 0.7561], ["O", 0.5758, 0.3598, 0.8716], ["O", 0.0935, 0.2485, 0.7733], ["B", 0.537, 0.2596, 0.8716], ["O", 0.6614, 0.0388, 0.7447], ["P", 0.686, 0.0789, 0.8669], ["B", 0.3726, 0.1318, 0.3445], ["O", 0.3286, 0.6794, 0.7775], ["O", 0.7142, 0.4575, 0.5448], ["O", 0.1662, 0.9153, 0.8965], ["P", 0.3591, 0.6156, 0.895], ["P", 0.3106, 0.6508, 0.1215], ["B", 0.5065, 0.6052, 0.0494], ["P", 0.2333, 0.4309, 0.1577], ["O", 0.3565, 0.2354, 0.297], ["B", 0.379, 0.342, 0.3227], ["O", 0.0611, 0.0161, 0.0658], ["O", 0.2673, 0.17, 0.8282], ["B", 0.9419, 0.7873, 0.5206], ["B", 0.252, 0.05, 0.1942], ["B", 0.0621, 0.0714, 0.1771], ["O", 0.6885, 0.3701, 0.2021], ["O", 0.4128, 0.12, 0.4561], ["O", 0.7181, 0.2937, 0.4057], ["O", 0.596, 0.167, 0.9166], ["B", 0.3121, 0.3861, 0.6104], ["O", 0.8418, 0.0185, 0.127], ["O", 0.7032, 0.9908, 0.9641], ["O", 0.2535, 0.5405, 0.1003], ["P", 0.341, 0.2192, 0.7509], ["O", 0.5987, 0.8124, 0.198], ["B", 0.0779, 0.4301, 0.2967], ["O", 0.4741, 0.6413, 0.9363], ["O", 0.2258, 0.7, 0.5871], ["B", 0.1603, 0.1842, 0.8452], ["O", 0.433, 0.6068, 0.1311], ["O", 0.343, 0.4973, 0.8807], ["O", 0.5925, 0.3306, 0.5477], ["P", 0.1521, 0.3, 0.4609], ["B", 0.9856, 0.274, 0.761], ["B", 0.6771, 0.385, 0.8682], ["B", 0.6855, 0.5689, 0.9985], ["O", 0.227, 0.332, 0.0758], ["O", 0.9396, 0.3456, 0.6808], ["O", 0.1459, 0.8253, 0.4532], ["O", 0.1286, 0.1288, 0.9319], ["P", 0.2466, 0.6216, 0.6867], ["O", 0.6069, 0.5686, 0.0734], ["O", 0.3407, 0.0451, 0.2689], ["B", 0.8716, 0.1114, 0.1922], ["P", 0.0523, 0.9191, 0.4188], ["O", 0.0515, 0.4982, 0.869], ["O", 0.995, 0.4872, 0.3453], ["O", 0.2556, 0.0199, 0.0754], ["O", 0.0396, 0.7178, 0.5503], ["B", 0.3854, 0.0545, 0.5439], ["B", 0.822, 0.2255, 0.84], ["O", 0.812, 0.5497, 0.3584], ["O", 0.6106, 0.8104, 0.6134], ["O", 0.0462, 0.4903, 0.6421], ["O", 0.1569, 0.0842, 0.2397], ["O", 0.4188, 0.3535, 0.5977], ["P", 0.0464, 0.5583, 0.7639], ["O", 0.7752, 0.7466, 0.7859], ["B", 0.8057, 0.5024, 0.5573], ["O", 0.8718, 0.3538, 0.313], ["P", 0.7624, 0.3076, 0.2838], ["O", 0.2768, 0.3231, 0.6999], ["O", 0.7427, 0.6578, 0.0092], ["P", 0.1546, 0.0097, 0.9844], ["O", 0.7912, 0.1364, 0.8926], ["O", 0.6972, 0.725, 0.3769], ["O", 0.7913, 0.1816, 0.2393], ["O", 0.1219, 0.3235, 0.3304], ["O", 0.1509, 0.6234, 0.7587], ["P", 0.8077, 0.674, 0.3365], ["O", 0.9628, 0.8999, 0.4952], ["O", 0.2921, 0.6905, 0.9896], ["B", 0.8987, 0.456, 0.3753], ["O", 0.8146, 0.604, 0.6142], ["P", 0.8148, 0.9331, 0.0218], ["O", 0.2845, 0.0089, 0.5232], ["O", 0.8942, 0.9, 0.9401], ["O", 0.6038, 0.9222, 0.4212], ["O", 0.4317, 0.2548, 0.8385], ["O", 0.1279, 0.4775, 0.2169], ["B", 0.1942, 0.0663, 0.4886], ["B", 0.6752, 0.3605, 0.4966], ["P", 0.5641, 0.8948, 0.5353], ["B", 0.1322, 0.7477, 0.5287], ["O", 0.7088, 0.4847, 0.915], ["B", 0.4875, 0.3508, 0.5151], ["O", 0.7503, 0.3132, 0.8118], ["O", 0.8714, 0.794, 0.6123], ["O", 0.2752, 0.7342, 0.212], ["O", 0.4648, 0.9624, 0.5765], ["O", 0.1993, 0.1789, 0.4666], ["O", 0.89, 0.7358, 0.4061], ["P", 0.5892, 0.7908, 0.3202], ["B", 0.7713, 0.7302, 0.0994], ["O", 0.7779, 0.8405, 0.0907], ["O", 0.026, 0.9227, 0.2921], ["B", 0.9875, 0.3966, 0.5968], ["O", 0.5, 0.7571, 0.3795], ["O", 0.8978, 0.4435, 0.5093]]}, "run_times": ["r²SCAN and HSE06 on the channel in our DFT code, 2 runs (3 to 12 atoms): 24 to 45 s each on 16 vCPUs (AMD EPYC, Intel Xeon).", "melt, quench and vibrations of the glass with PET-MAD, 6 runs (116 atoms): 2,556 to 2,947 s each on 4 vCPUs (AMD EPYC).", "r²SCAN relaxation of the glass in our DFT code, 6 runs (116 atoms): 564 to 1,702 s each on 16 vCPUs (AMD EPYC).", "levels of the glass in our DFT code, once with HSE06 and twice with dielectric-dependent PBE0, 6 runs (116 atoms): 204 to 500 s each on 16 vCPUs (AMD EPYC).", "melt and quench of the film with PET-MAD, 16 runs (157 atoms): 1,180 to 2,728 s each on 4 vCPUs (AMD EPYC, Intel Xeon).", "relaxation of the sheet on the film with PET-MAD and D3, 16 runs (193 atoms): 499 to 856 s each on 4 vCPUs (AMD EPYC).", "r²SCAN+rVV10 relaxation of the stack in our DFT code, 16 runs (193 atoms): 77 to 169 s each on 16 vCPUs (AMD EPYC, Intel Xeon)."]}